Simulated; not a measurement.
{"formula": "ZrFeSi", "space_group": "Pnma", "property": "magnetocrystalline anisotropy and orbital moments", "method": {"name": "r²SCAN with spin–orbit coupling, in the projected form, by second variation, summed by tetrahedra, without the spins' canting", "program": "dft", "known_error": "On 20 ferromagnetic metals in our tests, given their measured structures and orders, it had the measured easy direction for 16 and the anisotropy constant within a factor of two for 10, but another order can reverse its sign. r²SCAN has no unique form for spins that can tilt. On 60 random magnets with small cells, in the DFT code but with smearing, older PAW data and coarser k-meshes, the spin–orbit part in its multicollinear form, which we trust less, differed from the projected form's by a median of 21%, and had the other sign for 6."}, "notes": ["These values belong to the calculated collinear order, which may well not be the real one, and another order would have others.", "The anisotropy field is 2K/M, the magnetic hardness is √(K/μ₀M²), and the bound on the energy product is for a coercivity as large as that field.", "The anisotropy is for 0 K, and includes the dipolar energy. We haven't tested the orbital moments against measurements.", "The remaining notes are on the crystal's structure and ground state.", "r²SCAN can give a metal moments that are too large, or that the real one lacks, and can choose the wrong order."], "structure": {"cell": {"a": 6.601, "b": 3.657, "c": 7.658}, "sites": [["Zr", "4c", -0.0326, 0.25, 0.1772], ["Fe", "4c", 0.3699, 0.25, 0.9405], ["Si", "4c", 0.2348, 0.25, 0.6248]], "relaxed_in": "r²SCAN", "starting_structure": "a calculated one from the Materials Project"}, "values": {"anisotropy_constant_MJ_per_m3": 0.44, "anisotropy_energy_meV_per_magnetic_atom": 0.13, "easy_axis": "b", "hard_axis": "c", "direction_is_clear_of_the_k_point_error": true, "anisotropy_field_T": 2.2, "magnetic_hardness_parameter": 1.46, "bound_on_the_energy_product_kJ_per_m3": 52, "spin_magnetisation_T": 0.51, "orbital_moments_μB": {"spins along b": {"Zr": -0.02, "Fe": 0.072}, "spins along a": {"Zr": -0.018, "Fe": 0.068}}}, "ground_state": {"method": "r²SCAN", "program": "dft", "energy_above_hull_meV_per_atom": 0, "magnetic_order": "ferromagnetic"}, "notes_on_the_results": {"notes": ["Spin–orbit coupling is added to the collinear state by second variation. In r²SCAN the spin moments within atomic spheres are Zr −0.13, Fe 2.34 μB.", "The easiest direction is b. Spins along a cost 0.127 meV per magnetic atom more, and along c, the hardest, 0.223. The barrier between the first two is K = 0.44 MJ/m³, to within about 0.02 from the k-points and how they are summed.", "In meV per magnetic atom, the energy along a less that along b is made of +0.104 from spin–orbit coupling in second variation with smearing, +0.011 from removing the smearing and +0.011 from the dipolar fields between the atoms (without a sample's shape). Half the change in each element's spin–orbit energy is Zr +0.021, Fe +0.082, Si +0.000. That splits what two elements cause together equally between them, and would add up to the first part if second order were exact.", "Orbital moments are means over a site's atoms, projected on orthogonalised (Löwdin) atomic orbitals, in second variation, and positive where parallel to the atom's spin.", "The dipolar part is summed over the spin density of the run without spin–orbit coupling. It leaves out each atom's field on itself, taking an atom to be all the points that lie nearest to it. With touching spheres as the atoms, it would be +0.012 meV per magnetic atom, in place of +0.011.", "In its projected form, r²SCAN sees the spin density only along the direction that is being tested, so a tilt of the spins away from that direction has no exchange field. Symmetry lets the spins cant when they lie along some of these directions. The projected form leaves out the energy of that canting, which can exceed the whole anisotropy, and reverse its sign.", "The finest k-mesh has 2,000 points. The directions' energies are summed on it by tetrahedra, which have no smearing but converge more slowly with the k-mesh. The density, the spin and orbital moments and the elements' shares have a Gaussian smearing of 0.1 eV. The PAW data and the cutoff, of 561 eV, are the defaults of the DFT code."]}, "run_times": {"this_property": ["r²SCAN single point (12 atoms, 250 k-points, spin-polarised): 41 s on 4 vCPUs (Intel Xeon).", "NumPy and SciPy, dipolar sum over the spin density: 8 s on 4 vCPUs (Intel Xeon).", "r²SCAN single point with force-theorem magnetic anisotropy, continued from the converged state (12 atoms, 250 k-points, 2,000-point k-mesh for the non-self-consistent bands, spin-polarised): 7.3 min on 4 vCPUs (Intel Xeon).", "Together these used 33 vCPU-minutes."]}}